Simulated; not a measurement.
{"formula": "Ag5Au6Zn", "space_group": "Cmmm", "property": "Bader charges", "method": {"name": "r²SCAN, with Bader's analysis of the density", "program": "our DFT code", "known_error": "In our tests on over 100 crystals, our DFT code's and VASP's mean charges of an element differed by 0.01 e in the median, and by about 0.3 e at most, in perchlorates, where our DFT code's match a calculation with all the electrons."}, "notes": ["A Bader charge is not an oxidation state: in a salt it's usually smaller, and in an alloy it also counts how the atoms share the space.", "Our own script averages the atoms' charges, and gives any maximum of the density on a bond between two like atoms of a non-metal or metalloid to those atoms.", "Electrons between the atoms, as in an electride, count as an atom's unless the density has a maximum there.", "The values leave out spin–orbit coupling."], "structure": {"cell": {"a": 4.065, "b": 12.314, "c": 8.196}, "sites": [["Ag", "2a", 0, 0, 0], ["Ag", "4i", 0, 0.3337, 0], ["Ag", "4j", 0, 0.3343, 0.5], ["Au", "4l", 0, 0.5, 0.2593], ["Au", "8n", 0, 0.1649, 0.2531], ["Zn", "2d", 0, 0, 0.5]], "relaxed_in": "r²SCAN", "starting_structure": "a calculated one from the Alexandria database"}, "values": {"mean_charges_e": {"Ag": 0.2, "Au": -0.27, "Zn": 0.62}, "mean_basin_volumes_Å3": {"Ag": 15.8, "Au": 19.1, "Zn": 12.1}}, "ground_state": {"method": "r²SCAN", "program": "our DFT code", "energy_above_hull_meV_per_atom": 12, "magnetic_order": "none"}, "notes_on_the_results": {"notes": ["The remaining notes are on the crystal's structure and ground state.", "The crystal's relaxation began in space group P2/m with 12 atoms in the primitive cell, and ended within 0.03 Å of the higher symmetry of space group Cmmm."]}, "run_times": {"this_property": ["Our DFT code, r²SCAN single point with Bader charges (12 atoms, 432 k-points): 52 s on 4 vCPUs (AMD EPYC)."]}}